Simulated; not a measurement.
{"formula": "BaRu(BO3)2", "space_group": "R-3", "property": "relaxed structure and formation energy", "method": {"name": "r²SCAN", "program": "dft", "known_error": "On oxides and halides in our tests, it missed measured formation enthalpies by 0.07 eV per atom and volumes by 1% on average. Its competing phases and elements may have used any of our builds. Put on one zero, their energies agreed within 0.13 meV per atom in nine of ten, but about one magnetic run in fifty ended in another state."}, "notes": ["A learned potential took the relaxation's first steps, and DFT finished it. No distortion of lower symmetry was looked for, except any that an order of spins or orbitals brings, so the crystal may be unstable against one.", "The hull is built from a list of measured and predicted phases of these elements, in the same method. Most of those were relaxed by a learned potential and then loosely by DFT, which in a few left the potential's cell as it was.", "In our tests the cohesive energies of 22 transition metals missed by 0.4 eV per atom on average, and a compound carries its elements' errors in proportion.", "The formation energy is relative to bcc Ba, hcp Ru, α-rhombohedral B and O₂ molecules.", "Our list of phases has no other structure of this formula, so none was compared.", "Its gap is called direct or indirect in the zone of the magnetic cell, which is twice as large as the crystal's primitive cell and folds its bands.", "The calculation leaves out spin–orbit coupling, which is strong on Ru, and can change or remove the moments, and with them the order and any gap.", "r²SCAN can choose the wrong magnetic order, or give one to a crystal that really has none."], "caution": "Some of these results are doubtful; see the notes after them.", "values": {"formation_energy_eV_per_atom": -2.318, "energy_above_hull_meV_per_atom": 71, "cohesive_energy_eV_per_atom": 6.09, "band_gap_eV": 0.33, "gap_is_direct": false, "least_direct_gap_eV": 0.55, "density_g_per_cm3": 4.77, "volume_Å3_per_atom": 12.39, "magnetic_order": "antiferromagnetic", "kind_of_order_is_decided_in_this_method": false, "net_moment_μB_per_formula_unit": 0.0, "dimensions_of_bonding": 3, "is_polar": false, "nearest_neighbours_Å": {"B–O": 1.37, "Ru–O": 1.99, "Ba–O": 2.73}, "neighbours": {"Ba": "6 O at 2.73 Å [BaO₆ octahedron, angles 86 to 94°; 6 more O at 3.34 Å]", "Ru": "6 O at 1.99 Å [RuO₆ octahedron]", "B": "3 O at 1.37 Å", "O": "1 B at 1.37 Å, 1 Ru at 1.99 Å (B–O–Ru 132°) and 1 Ba at 2.73 Å"}, "lowest_mixture_of_other_formulas": [{"formula": "BaB2O4", "space_group": "P2_1/c", "share_of_atoms": 0.7, "formation_energy_eV_per_atom": -2.903, "structure_is_from": "our own calculations"}, {"formula": "RuO2", "space_group": "P4_2/mnm", "share_of_atoms": 0.3, "formation_energy_eV_per_atom": -1.193, "structure_is_from": "the Materials Project"}], "energy_above_that_mixture_meV_per_atom": 71}, "structure": {"cell": {"a": 5.014, "c": 17.075}, "sites": [["Ba", "3a", 0, 0, 0], ["Ru", "3b", 0, 0, 0.5], ["B", "6c", 0, 0, 0.2288], ["O", "18f", 0.0296, 0.4406, 0.9009]], "relaxed_in": "r²SCAN", "before_relaxation": {"source": "a calculated one from the Alexandria database", "space_group": "R-3", "cell": {"a": 5.057, "c": 17.386}, "sites": [["Ba", "3a", 0, 0, 0], ["Ru", "3b", 0, 0, 0.5], ["B", "6c", 0, 0, 0.2285], ["O", "18f", 0.0311, 0.4372, 0.9003]]}}, "notes_on_the_results": {"notes": ["Through its 6 O, Ba shares corners with 6 Ru and 6 B. Through its 6 O, Ru shares corners with 6 Ba and 6 B. Through its 3 O, B shares corners with 3 Ba and 3 Ru.", "The BaB₂O₄ in the mixture lies 8 meV per atom below a measured form, which is in space group R3c (COD 2015570).", "The magnetic order is undecided, since the lowest states are too close to rank with confidence.", "The gap depends on the order: in r²SCAN and on the same k-points, another state, with a net moment of 2.0 μB per formula unit, has a gap that is 0.07 eV narrower.", "Without a U, the gap in r²SCAN of a compound with moments on an open d shell can be several times too narrow."]}, "run_times": {"relaxation_and_ground_state": ["The learned potential PET-MAD, first guess at the structure, which DFT may not use (10 atoms): 14 s on 4 vCPUs (AMD EPYC).", "r²SCAN single point, 6 runs (10 atoms): from 6 s (81 k-points, spin-polarised) to 16 s (320 k-points, spin-polarised) on 4 vCPUs (AMD EPYC), summing to 62 s.", "r²SCAN single point, 7 runs (spin-polarised): from 7 s (20 atoms, 98 k-points, light settings) to 23 s (40 atoms, 64 k-points, light settings) on 16 vCPUs (AMD EPYC), summing to 89 s.", "r²SCAN relaxation (10 atoms, 196 k-points, spin-polarised, 7 steps): 17 s on 16 vCPUs (AMD EPYC).", "r²SCAN single point with band energies, 3 runs (20 atoms, 200 k-points, spin-polarised): from 18 s (bands at 19 k-points) to 23 s (bands at 119 k-points) on 16 vCPUs (AMD EPYC), summing to 63 s.", "Together these used 50 vCPU-minutes."]}}